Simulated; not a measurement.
{"formula": "Tm2V2O7", "space_group": "Fd-3m", "property": "electric field gradients and quadrupole couplings", "method": {"name": "r²SCAN+U (U = 1 eV on V)", "program": "our DFT code", "known_error": "In our tests on 74 crystals, none a known magnet or with a U, 83 quadrupole couplings lay typically 10% from the measured ones, but small ones can be far off, and in four salts with nearly degenerate d orbitals Fe's Mössbauer splittings were mostly 1.6 to 3 times too large."}, "notes": ["The gradients are for atoms at rest. Vzz is the tensor's principal value of largest size. A coupling is the size of eQVzz/h, for the isotope's tabulated quadrupole moment Q (Stone, IAEA, INDC(NDS)-0833, 2021). A site's number counts its element's sites in the structure's order.", "The gradients are those of the magnetic state, whose order, uneven filling of the orbitals or slight distortion can give a site a gradient or an asymmetry that the structure's symmetry forbids. Where it makes a site's atoms differ, the largest is given. An NQR line leaves out the hyperfine field of that order, which would split it.", "Any hyperfine field from the 4f moments of Tm is left out.", "The remaining notes are on the crystal's structure and ground state.", "Tm is calculated as trivalent, with its 4f electrons held in the core, so their moment and levels are left out. Its PAW file is pslibrary's, regenerated with an added f projector that was set by agreement with VASP.", "Tm's empty 4f level may really lie below the conduction band, and narrow the gap.", "r²SCAN+U can choose the wrong magnetic order, or give one to a crystal that really has none.", "A U can give moments to a compound with one d electron that really has none, as it does the metal SrVO₃, and VO₂, whose ions really pair."], "caution": "The crystal's structure or ground state is in some doubt; see the notes after the results.", "structure": {"origin_choice": 2, "cell": {"a": 9.903}, "sites": [["Tm", "16c", 0, 0, 0], ["V", "16d", 0.5, 0.5, 0.5], ["O", "8a", 0.125, 0.125, 0.125], ["O", "48f", 0.4176, 0.125, 0.125]], "relaxed_in": "r²SCAN+U (U = 1 eV on V)", "starting_structure": "a calculated one from the Materials Project"}, "values": {"sites": {"Tm": {"Vzz_1e21_V_per_m2": null}, "V": {"Vzz_1e21_V_per_m2": -6.55, "asymmetry": 0.0, "Vzz_axis": "along ⟨111⟩", "isotope": "51V", "quadrupole_coupling_size_MHz": 8.23, "highest_NQR_line_MHz": 1.76}, "O1": {"Vzz_1e21_V_per_m2": 0.0}, "O2": {"Vzz_1e21_V_per_m2": 1.99, "asymmetry": 0.07, "isotope": "17O", "quadrupole_coupling_size_MHz": 1.23, "highest_NQR_line_MHz": 0.37}}}, "ground_state": {"method": "r²SCAN+U", "program": "our DFT code", "energy_above_hull_meV_per_atom": 33, "magnetic_order_without_4f_moments": "ferromagnetic"}, "notes_on_the_results": {"notes": ["In 10²¹ V/m², Vzz comes out as −31.0 (asymmetry 0.00) at Tm. That isn't given as a value, since the 4f electrons are frozen as a round shell, which leaves out their own gradient.", "Among the atoms of V, Vzz lies along 4 different directions.", "By Löwdin's projections, V's d orbitals hold 3.09 electrons, and dxy + dx²−y² − (dxz + dyz)/2 − dz² is −0.60, with z along the axis of Vzz. These counts move charge from anions to cations, so they compare only between sites with like neighbours, and to about 0.03 electron. A positive imbalance makes Vzz more positive, but uneven p orbitals, which aren't counted, often outweigh it.", "The remaining notes are on the crystal's structure and ground state.", "Learned potentials relaxed some other structures of this formula and put them higher, and DFT didn't calculate them, so one may still be lower.", "The electrons with a U may settle in several states, and this is the lowest that a search found in this cell."]}, "run_times": {"this_property": ["Our DFT code, r²SCAN+U single point with electric field gradients (22 atoms, 6×6×6 k-mesh, spin-polarised): 28 s on 4 vCPUs (AMD EPYC).", "Our DFT code, r²SCAN+U single point (22 atoms, 6×6×6 k-mesh, spin-polarised): 33 s on 4 vCPUs (AMD EPYC).", "Together these used 4.1 vCPU-minutes."]}}